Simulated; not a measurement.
{"formula": "HgTe0.886S0.114", "space_group": "F-43m", "property": "random alloy", "of": {"alloy": "HgTe1-xSx", "x": 0.114}, "method": {"name": "r²SCAN+rVV10 on a special quasirandom cell of 70 atoms, at 0 K and without the entropy of mixing; the gap is HSE06's without spin–orbit coupling, self-consistent on one k-point, plus what a dense mesh adds in the end members, and with degenerate band edges averaged", "program": "The DFT code, and icet 4.0 for the arrangement", "known_error": "In our tests on 14 alloys of tetrahedral semiconductors, the gap (with spin–orbit coupling, where that was calculated) was on average 0.2 eV narrower than the measured one (mostly at low temperature); and six alloys' interaction parameters lay on average 0.03 eV from those fitted to phase diagrams, usually above."}, "notes": ["HgTe's gap counts as negative, since its bands are inverted.", "The cell holds only 4 S atoms, so it is a rough stand-in for a random alloy, above all for the bowing.", "The distances are means over each shared site's 4 nearest atoms.", "Our list of phases has no other structure of this formula, so none was compared."], "structure": {"cell": {"a": 6.449}, "sites": [["Hg", "4a", 0, 0, 0], [{"Te": 0.886, "S": 0.114}, "4c", 0.25, 0.25, 0.25]], "relaxed_in": "r²SCAN+rVV10", "starting_structure": "one between the relaxed HgTe and HgS, both begun in the structure of HgTe, which is a measured one from the Crystallography Open Database"}, "values": {"band_gap_eV": 0, "band_gap_with_spin_orbit_eV": 0, "bowing_at_this_x_eV": 0.53, "end_members_gaps_in_this_structure_eV": {"HgTe": -0.09, "HgS": 0.39}, "mixing_energy_meV_per_atom": 7.7, "interaction_parameter_eV_per_shared_site": 0.153, "formation_energy_eV_per_atom": -0.158, "density_g_per_cm3": 7.86, "volume_Å3_per_atom": 33.53, "volume_above_vegards_law_percent": -0.2, "mean_nearest_neighbour_distances_Å": {"Hg–Te": 2.82, "Hg–S": 2.59}}, "ground_state": {"method": "r²SCAN+rVV10", "program": "dft", "energy_above_hull_meV_per_atom": 13}, "notes_on_the_results": {"notes": ["The bands are inverted, the s-like level lying 0.09 eV below the p-like top.", "With the coupling the bands are inverted, the s-like level lying 0.32 eV below the p-like top.", "Among measured and predicted phases the hull is of HgTe (F-43m) and HgS (P3_221), and lies 5 meV per atom below the end members in this structure, from which the mixing energy is taken.", "The structure is the supercell's average, in HgTe's symmetry, and the atoms lie up to 0.35 Å from its sites. A learned potential took the relaxation's first steps, and DFT finished it.", "The formation energy is relative to solid Hg, orthorhombic S₈ and trigonal Te."]}, "run_times": {"this_property": ["r²SCAN+rVV10 single point, 10 runs (2 atoms): from 2 s (1,024 k-points, light settings) to 38 s (9×9×9 k-mesh, spin-polarised, light settings) on 4 vCPUs, summing to 92 s.", "r²SCAN+rVV10 relaxation, 4 runs (2 atoms): from 7 s (12×12×12 k-mesh, 4 steps) to 98 s (11×11×11 k-mesh, 7 steps) on 4 vCPUs, summing to 2.1 min.", "r²SCAN+rVV10 relaxation (70 atoms, 2×2×2 k-mesh, 5 steps): 16 min on 16 vCPUs (AMD EPYC).", "r²SCAN+rVV10 single point with band energies, 8 runs (2 atoms): from 3 s (9×9×9 k-mesh, bands at 2 k-points) to 19 s (9×9×9 k-mesh, bands at 108 k-points) on 4 vCPUs, summing to 67 s.", "r²SCAN+rVV10 single point with band energies (70 atoms, 1 k-point, bands at 1 k-point): 90 s on 16 vCPUs (AMD EPYC).", "r²SCAN+rVV10 single point with density of states (2 atoms, 2,000 k-points): 17 s on 4 vCPUs (Intel Xeon).", "r²SCAN+rVV10+SOC single point with density of states (2 atoms, 2,000 k-points): 9 s on 16 vCPUs (Intel Xeon).", "r²SCAN+rVV10+SOC single point with band energies, 3 runs (2 atoms): from 7 s (35 k-points, bands at 1 k-point) to 50 s (2,000 k-points, bands at 8 k-points) on 4 vCPUs (Intel Xeon), summing to 71 s.", "r²SCAN+rVV10+SOC single point with band energies (70 atoms, 1 k-point, bands at 1 k-point): 64 min on 16 vCPUs (Intel Xeon).", "The learned potential PET-MAD, first guess at the structure, which DFT may not use (2 atoms): 8 s on 4 vCPUs (Intel Xeon).", "The learned potential PET-MAD, relaxations of the shaken end members, with the choice of their supercell (70 atoms): 26 s on 4 vCPUs (AMD EPYC).", "HSE06 single point with band energies, 4 runs (2 atoms, bands at 1 k-point): from 5 s to 15 s (both of those: 35 k-points) on 16 vCPUs, summing to 40 s.", "icet and the learned potential PET-MAD, search for a special quasirandom structure, and its relaxation to start DFT from (70 atoms): 27 s on 4 vCPUs (AMD EPYC).", "HSE06 single point with unfolded bands (70 atoms, 1 k-point, bands at 1 k-point): 7.2 min on 32 vCPUs (AMD EPYC).", "Together these used 26 vCPU-hours.", "Of these, the runs added for a random alloy's supercell used 26 vCPU-hours.", "Its runs, timed or not, include those on its pure end members."]}}